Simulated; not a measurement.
{"formula": "Ag2O3", "space_group": "Fdd2", "property": "point defect", "of": {"defect": "F on O's site", "site": ["O", "8a", 0, 0, 0.0864]}, "method": {"name": "HSE06 supercell at one k-point, with the atoms held where r²SCAN left them after a search in PBEsol, and corrected for its size", "program": "VASP 6.6.1, with our DFT code for the band gap and the permittivities, and pydefect 0.10.1 for the correction"}, "notes": ["Only the nearest neighbours are listed, so longer bonds may be left out.", "The remaining notes are on the crystal's structure and ground state.", "In our tests on oxides and fluorides of Cu or Ag that is beyond divalent, the gap in r²SCAN was typically 45 to 65% narrower than HSE06's, which may itself be too wide."], "caution": "Some of these results are doubtful; see the notes after them.", "values": {"host_band_gap_eV": 1.75, "stable_charges": [1, 0], "further_charges_may_be_stable": true, "transition_levels": [{"charges": "+1/0", "above_valence_band_eV": null, "below_conduction_band_eV": null}]}, "structure": {"cell": {"a": 10.495, "b": 12.902, "c": 3.695}, "sites": [["Ag", "16b", 0.1175, 0.2035, 0], ["O", "8a", 0, 0, 0.0864], ["O", "16b", 0.0173, 0.3323, 0.1199]], "relaxed_in": "r²SCAN", "starting_structure": "a measured one from the Crystallography Open Database"}, "ground_state": {"method": "r²SCAN", "program": "our DFT code", "energy_above_hull_meV_per_atom": 86, "magnetic_order": "none"}, "notes_on_the_results": {"notes": ["Charges from +1 to −1 were calculated, in a supercell of 80 atoms whose images lie 10.5 Å apart. There, at one mean-value k-point, away from Γ, VASP relaxed ten defect structures with PBEsol, and then, with r²SCAN, the best at each charge that the defect held. A relaxation stops, often at its first step in the second functional, once it is predicted to gain under 4 meV more in the first or 8 meV in the second, and that gain is counted. One that runs out of steps may have up to 50 meV left. The size correction (after Kumagai and Oba) uses a static permittivity of 9.2 to 15.6 by axis. Of two sites it is on the one that is lowest at a charge of +1, by 0.49 eV in PBEsol. Its other charges were started only there, and on another site its levels may differ.", "VASP then ran HSE06 on three of the defect's structures and on the perfect cell, with the atoms held. Those are the states that were stable in r²SCAN or might become so, and the hybrid hasn't tested any other charge. The valence-band top is the perfect cell's highest level, moved by r²SCAN's step from its k-point to the true top, and the gap of 1.8 eV is HSE06's by our DFT code.", "A carrier that is widely spread in r²SCAN isn't shown to be localised in the hybrid. In so small a cell its exchange with itself and the size correction then make its level too deep, so that isn't settled.", "As the Fermi level rises through the gap, the defect's charge goes from +1 to 0. (+1/0) isn't settled, and came out 1.29 eV above the valence-band top and 0.47 eV below the conduction-band bottom. No negative state was found to be stable in the gap (though the crossing (0/−1) lies only 0.04 eV inside the conduction band).", "Counting from the valence-band top, the study from r²SCAN's energies, in the same gap, has (+1/0) at 1.47 eV.", "At a charge of +1, it has 2 Ag at 2.06 Å, where O had 2 Ag at 1.96 Å. At a charge of 0, with one unpaired electron and 43% of the atoms' spin on two Ag, it has 2 Ag at 2.08 Å, where O had 2 Ag at 1.96 Å.", "Not every starting structure settled in the search for a distortion that traps an electron at a charge of +1, so a lower state at a charge of 0 may have been missed. At a charge of −1 the extra electrons spread widely from each of the search's usual starting structures that settled in PBEsol, whose conduction band lies too low. So three distorted starting structures were relaxed again at a k-point where that band lies 0.29 eV higher. None gave a settled structure with those electrons localised in the gap. A DX centre isn't ruled out."], "on_the_method": {"known_error": "Twenty donors' levels were 0.13 eV from measured ones on average, but the eight deeper than 0.1 eV were 0.3 off and the worst 1.2."}}, "run_times": {"this_property": ["Our DFT code, r²SCAN single point (10 atoms, 81 k-points): 11 s on 4 vCPUs (AMD EPYC).", "Our DFT code, HSE06 single point with band energies (10 atoms, 192 k-points, bands at 5 k-points): 1.9 min on 16 vCPUs (AMD EPYC).", "Our DFT code, r²SCAN single point with band energies (10 atoms, 192 k-points, bands at 4 k-points): 13 s on 4 vCPUs (AMD EPYC).", "Our DFT code, r²SCAN DFPT Γ-point phonons, permittivity and Born charges with their ground state (10 atoms, 192 k-points, further k-points of its own for the field's response): 2.8 min on 4 vCPUs (Intel Xeon Platinum 8488C).", "pydefect, finite-size charge corrections, 12 runs: 2 to 3 s each on 4 vCPUs, summing to 27 s.", "Its runs, timed or not, include those on the perfect crystal, and the semilocal search for the defect's structures."]}}